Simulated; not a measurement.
{"formula": "Sn", "space_group": "P6_3/mmc", "property": "relaxed structure and formation energy", "method": {"name": "r²SCAN", "program": "dft", "known_error": "On elements in our tests, it missed measured volumes by 1.5% on average. Its competing phases and elements may have used any of our builds. Put on one zero, their energies agreed within 0.13 meV per atom in nine of ten, but about one magnetic run in fifty ended in another state."}, "notes": ["A learned potential took the relaxation's first steps, and DFT finished it. No distortion of lower symmetry was looked for, except any that an order of spins or orbitals brings, so the crystal may be unstable against one.", "The values with spin–orbit coupling rest on a further run, with no atom moved. All the others leave it out.", "The hull is built from a list of measured and predicted phases of these elements, in the same method. Most of those were relaxed by a learned potential and then loosely by DFT, which in a few left the potential's cell as it was.", "The states at the Fermi level are averaged over about 0.1 eV.", "The formation energy is relative to grey Sn.", "r²SCAN puts grey tin, the reference for Sn, about 0.1 eV per atom too far below white tin, the metal (against the real difference in Mehl et al., arXiv:2010.07168). So a metal's formation energy can be about 0.1 eV too high for each Sn atom, as our fit to measured intermetallics also finds, with a wide scatter. That changes its energy above the hull only where elemental Sn is a competing phase."], "values": {"formation_energy_eV_per_atom": 0.239, "energy_above_hull_meV_per_atom": 239, "cohesive_energy_eV_per_atom": 3.02, "band_gap_eV": 0.0, "states_at_fermi_level_per_eV_per_atom": 0.49, "unenhanced_sommerfeld_coefficient_mJ_per_K2_per_mol_of_atoms": 1.14, "density_g_per_cm3": 7.3, "volume_Å3_per_atom": 27.0, "magnetic_order": "none", "formation_energy_with_spin_orbit_eV_per_atom": 0.245, "band_gap_with_spin_orbit_eV": 0.0, "states_at_fermi_level_with_spin_orbit_per_eV_per_atom": 0.48, "dimensions_of_bonding": 3, "is_polar": false, "nearest_neighbours_Å": {"Sn–Sn": 3.34}, "neighbours": {"Sn": "12 Sn (6 at 3.34 and 6 at 3.40 Å) [anticuboctahedron]"}}, "measured": ["Measured on Sn (β (white), I41/amd): Sommerfeld coefficient 1.78 mJ/(K²·mol of atoms).", "Measured on Sn (white, I41/amd): Sommerfeld coefficient 1.82 mJ/(K²·mol of atoms) (low-temperature calorimetry).", "Measured on Sn (white, I41/amd): Sommerfeld coefficient 1.75 mJ/(K²·mol of atoms).", "Measured on Sn (α, Fd-3m): band gap 0.0 eV (300 K).", "Measured on Sn (Fd-3m): band gap 0 eV (at an unstated temperature).", "Measured on Sn (α): band gap 0.0 eV (0 K, direct).", "Measured on Sn (I41/amd): cohesive energy 303 kJ/mol (atomisation enthalpy).", "Measured on Sn (I41/amd): cohesive energy 3.14 eV per atom (0 K).", "Measured on Sn (I41/amd): cohesive energy 3.127 eV per atom.", "Measured on Sn (β (white), I41/amd): density 7290 kg/m³ (293 K).", "Measured on Sn (white (β), I41/amd): density 7.28 g/cm³ (298 K).", "Measured on Sn (A5, I41/amd): density 7.3 g/cm³ (298 K).", "Measured on Sn (gray, Fd-3m): formation enthalpy -2.1 kJ/mol (298 K, relative to white Sn).", "Measured on Sn (grey tin, Fd-3m): formation enthalpy -2.09 kJ/mol (298 K, relative to white tin).", "Measured on Sn (gray, Fd-3m): formation enthalpy -0.021 eV/atom (298.15 K).", "Measured on Sn (I41/amd): volume 27.05 Å³/atom (diffraction).", "Measured on Sn (I41/amd): volume 27.06 Å³/atom (298 K, diffraction)."], "structure": {"cell": {"a": 3.336, "c": 5.604}, "sites": [["Sn", "2c", "1/3", "2/3", 0.25]], "relaxed_in": "r²SCAN", "before_relaxation": {"source": "a calculated one from the Open Quantum Materials Database", "space_group": "P6_3/mmc", "cell": {"a": 3.375, "c": 5.525}, "sites": [["Sn", "2c", "1/3", "2/3", 0.25]]}}, "notes_on_the_results": {"notes": ["Another structure of this formula, a measured one (COD 9008568) in space group Fd-3m, lies 239 meV per atom below the crystal. That structure has a formation energy of 0.000 eV per atom and 35.6 Å³ per atom, and is listed with 2 atoms in its primitive cell. On its own mesh of k-points, that structure's gap is zero in r²SCAN.", "No moments survive from a start with parallel spins."]}, "run_times": {"relaxation_and_ground_state": ["The learned potential PET-MAD, first guess at the structure, which DFT may not use (2 atoms): 12 s on 4 vCPUs (AMD EPYC).", "r²SCAN single point (2 atoms, 196 k-points, spin-polarised): 6 s on 4 vCPUs (AMD EPYC).", "r²SCAN relaxation, 2 runs (2 atoms, 7 steps): 12 s (2,025 k-points) and 24 s (4,800 k-points) on 4 vCPUs (AMD EPYC).", "r²SCAN single point with band energies (2 atoms, 1,008 k-points, bands at 316 k-points): 7 s on 4 vCPUs (AMD EPYC).", "r²SCAN single point with density of states (2 atoms, 2,890 k-points): 9 s on 4 vCPUs (AMD EPYC).", "r²SCAN+SOC single point with density of states (2 atoms, 2,890 k-points): 9 s on 16 vCPUs (AMD EPYC).", "Together these used 7.1 vCPU-minutes."]}}